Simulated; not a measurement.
{"film": "organosilicate glass (SiCOH) with one methyl group to three Si", "guest": "Ir", "charge": "0", "method": "Plane-wave PAW DFT in our DFT code, at Γ, in fixed periodic cells with one added atom of the guest. Many starts were proposed by a learned potential, and r²SCAN found every structure here, with a cutoff of 330 eV, coarse grids and a held total spin. Energies are single points at those structures, with a free spin and the program's search for lower electronic states, in r²SCAN, r²SCAN+rVV10 and PBEsol at 570 eV, and in HSE06 and DD-PBE0 at 510 eV. (The cutoffs are smooth, and the program's warnings quote their upper ends, 10% higher.) Another method may prefer another site, spin or path than r²SCAN's. DD-PBE0 is PBE0 with 1/ε∞ of exact exchange, here 0.48. A full shell with a wide gap was tested for a magnetic state only in r²SCAN. There is no spin–orbit coupling, and no thermal or zero-point term. A cell's highest filled and lowest empty Kohn–Sham levels are given where they lie at the guest, shifted for its images, which can put them outside the gap.", "cells": "The film is modelled by 5 periodic cells, with no surface, which were chosen from 12 for a low energy and a wide gap. Each was built from chosen groups, with no dangling bond, by Wooten, Winer and Weaire's bond switching on our own rough springs, at a chosen 1.72 g/cm³, so its chemistry is assumed, and a deposited film has more defects. The learned potential PET-MAD-S 1.6 then relaxed each, with or without a brief anneal, and kept whichever of 60 or more local disturbances lowered it, and r²SCAN+rVV10 relaxed it to zero stress. This record uses 3 of them.", "check_against_measurements": "This film and charge haven't been checked. In the method's main check, which it missed, singly charged ions' barriers in SiO₂ and As₂Se₃ were about a quarter too low. Six looser comparisons were from 56% too low to 31% too high, and four disputed or doubtful measurements were missed by factors of 2 to 9.", "known_errors": "Cells' barriers scatter by a median 21% of their mean. A missed chain leaves a barrier too high, and a missed site too low. Searched twice as hard from another seed, 11 barriers under 2.8 eV moved by a mean of 7% (37% at worst). Higher ones are usually too high: 11 moved by a mean of 12% (39% at worst), mostly downwards. The RPA, at r²SCAN's structures, differed from 113 full shells' barriers by a mean of 4%, and VASP's r²SCAN from 14 barriers by 1%. In cells four times as large, 9 barriers at charge +1 moved by a mean of 1.4%, and 3 other saddles weren't found again. Real films have rarer and deeper traps, and other defects, than a few small cells do.", "film_alone": {"atoms_in_a_cell": {"Si": 30, "C": 10, "O": 55, "H": 30}, "density_g_per_cm3": 1.79, "r²SCAN_permittivity_at_Γ_as_a_median_of_three_cells": {"static": 3.27, "optical": 2.07}, "gap_at_Γ_eV": {"r²SCAN": 6.36, "r²SCAN+rVV10": 6.22, "PBEsol": 5.68, "HSE06": 7.25, "DD-PBE0": 10.12}}, "definitions": "A cell's barrier is the highest top on the lowest chain of hops found that takes the guest from its lowest site to a site at least 10 Å away, and counts from the lowest site. The search, in r²SCAN, pulled the guest from the low sites in many directions, ran elastic bands between some of them, converged the saddles that mattered, and relaxed to both sides of each. The other methods were run only at the first site and r²SCAN's one or two highest tops, so they can miss their own highest. It's that atom's own barrier, with no field and no other defect. The charge is the whole cell's, and the barrier has no correction for its images. The film's strain energy is that of its atoms as they stand, with the guest taken away, over the untouched film. Its lasting change compares the last site with the first, each emptied and relaxed. Two of the film's atoms count as bonded up to 0.33 Å over their covalent radii's sum, unless both are Si, Ge, B or P and they share two or more N, O or C neighbours. A bond is listed as broken or made only if their distance also changes by over 0.5 Å, and a metal's contacts with metals, Si or Ge aren't listed.", "this_charge's_mean_energy_over_the_stablest_at_mid-gap_eV": {"r²SCAN": 0.0, "HSE06": 0.0}, "mean_barrier_eV": {"r²SCAN": 2.33, "r²SCAN+rVV10": 2.34, "PBEsol": 2.25, "HSE06": 2.24, "DD-PBE0": 2.19}, "methods_spread_percent_of_r²SCAN's": 6, "methods_agree_on_the_cells'_order": true, "rates": {"about": "log₁₀ of the rate a second of such a move, from each method's mean barrier, with an assumed prefactor of 10¹³ a second, no field, and the film and the charge unchanged. An error of 0.2 eV is 1.5 powers of ten at 400 °C.", "100 °C": {"r²SCAN": -18.5, "r²SCAN+rVV10": -18.6, "PBEsol": -17.4, "HSE06": -17.3, "DD-PBE0": -16.6, "r²SCAN's_slowest_and_fastest_cells": [-24.6, -10.9]}, "400 °C": {"r²SCAN": -4.4, "r²SCAN+rVV10": -4.5, "PBEsol": -3.8, "HSE06": -3.8, "DD-PBE0": -3.4, "r²SCAN's_slowest_and_fastest_cells": [-7.8, -0.3]}}, "by_cell": {"cell 1": {"search": "13 paths that a learned potential proposed, 496 pulls (134 of them drawing together atoms of the film that had lost a bond) and 15 bands met 396 sites and 76 converged saddles, in 29,467 force calls, of which the last 7,960 gained little or nothing.", "barrier_eV": {"r²SCAN": 2.44, "r²SCAN+rVV10": 2.39, "PBEsol": 2.46, "HSE06": 2.27, "DD-PBE0": 1.97}, "r²SCAN": {"lowest_site": {"film's_bonds_changed": {"broken": {"Si–C": 1, "C–H": 1}}, "neighbours_Å": "H 1.56, C 2.03, C 2.10, Si 2.24", "guest's_Bader_charge_e": -0.2, "cell's_moment_μB": 1.0, "guest's_Hirshfeld_moment_μB": 0.58, "highest_filled_level": {"over_the_film's_valence_edge_eV": 2.32, "share_on_the_guest": 0.36}, "lowest_empty_level": {"over_the_film's_valence_edge_eV": 3.49, "share_on_the_guest": 0.44}, "film's_strain_energy_eV": 8.27, "atoms_within_3.6_Å_of_the_guest_xyz": "H 0.71 -1.13 -0.81; C -1.35 -1.29 0.80; C 0.51 2.02 0.26; Si -1.21 0.25 -1.86; H 1.54 1.98 -0.11; H -2.11 -0.66 1.28; H -0.85 -1.88 1.57; H -1.84 -1.94 0.08; H -0.05 2.71 -0.38; H 2.93 -0.63 0.66; O -0.75 1.60 -2.68; O -2.81 0.40 -1.57; O -1.06 -0.99 -2.90; Si 0.43 2.52 2.02; O -0.96 1.96 2.65"}, "highest_top": {"distance_from_the_lowest_site_Å": 3.9, "film's_bonds_changed_since_then": {"made": {"Si–C": 1, "C–H": 1}}, "neighbours_Å": "H 1.89, H 1.96, O 2.08", "guest's_Bader_charge_e": -0.01, "cell's_moment_μB": 1.0, "guest's_Hirshfeld_moment_μB": 0.98, "highest_filled_level": {"over_the_film's_valence_edge_eV": 2.82, "share_on_the_guest": 0.69}, "lowest_empty_level": {"over_the_film's_valence_edge_eV": 3.95, "share_on_the_guest": 0.86}, "film's_strain_energy_eV": 1.2, "atoms_within_3.6_Å_of_the_guest_xyz": "H 0.72 0.26 1.72; H -0.02 -1.43 1.35; O -0.72 0.44 -1.90; C 0.67 -0.85 2.01; Si -1.93 -0.69 -1.43; H 1.57 2.24 0.08; H 1.67 -1.28 1.93; O -2.95 0.25 -0.59; O -1.82 -2.24 -0.94; Si -0.91 1.98 -2.50; H 0.01 -2.04 -2.78"}, "hops": [{"top_eV": 1.43, "neighbours_at_the_top_Å": "H 1.53, C 1.95, O 2.28", "next_site_eV": 0.97, "neighbours_there_Å": "H 1.53, C 1.99, O 2.36, O 2.45", "guest_moves_Å": 3.6, "film's_largest_move_Å": 5.7, "lesser_sites_passed": 2}, {"top_eV": 2.44, "neighbours_at_the_top_Å": "H 1.89, H 1.96, O 2.08", "next_site_eV": 1.06, "neighbours_there_Å": "H 1.54, C 2.01, O 2.44, O 2.54", "guest_moves_Å": 0.2, "film's_largest_move_Å": 3.6, "lesser_sites_passed": 1}, {"top_eV": 1.48, "neighbours_at_the_top_Å": "H 1.54, C 1.98, H 2.25", "next_site_eV": 0.83, "neighbours_there_Å": "H 1.53, H 1.54, C 2.07, C 2.09", "guest_moves_Å": 1.4, "film's_largest_move_Å": 2.1, "lesser_sites_passed": 1}, {"top_eV": 2.22, "neighbours_at_the_top_Å": "H 1.53, H 1.53, C 2.02", "next_site_eV": 0.88, "neighbours_there_Å": "H 1.53, C 2.00, O 2.24, O 2.52", "guest_moves_Å": 2.9, "film's_largest_move_Å": 2.8, "lesser_sites_passed": 3}, {"top_eV": 1.43, "neighbours_at_the_top_Å": "H 1.53, C 2.01, O 2.56, O 2.66, Si 2.70", "next_site_eV": 0.81, "neighbours_there_Å": "H 1.52, H 1.54, C 2.10, C 2.14, O 2.44, O 2.67", "guest_moves_Å": 2.5, "film's_largest_move_Å": 4.2, "lesser_sites_passed": 3}, {"top_eV": 1.61, "neighbours_at_the_top_Å": "H 1.54, C 2.00, O 2.38, Si 2.55, O 2.62", "next_site_eV": 0.88, "neighbours_there_Å": "H 1.55, C 1.98, O 2.21, O 2.37, Si 2.50", "guest_moves_Å": 3.0, "film's_largest_move_Å": 5.1, "lesser_sites_passed": 2}], "film's_bonds_changed_at_the_end": {"broken": {"C–H": 3}, "made": {"Si–C": 1, "C–H": 3}}, "lasting_change_in_the_film_eV": -1.79}}, "cell 2": {"search": "4 paths that a learned potential proposed, 406 pulls (101 of them drawing together atoms of the film that had lost a bond) and 19 bands met 308 sites and 49 converged saddles, in 25,076 force calls, of which the last 4,662 gained little or nothing.", "barrier_eV": {"r²SCAN": 1.77, "r²SCAN+rVV10": 1.84, "PBEsol": 1.78, "HSE06": 1.63, "DD-PBE0": 1.56}, "r²SCAN": {"lowest_site": {"film's_bonds_changed": {"broken": {"Si–C": 1, "C–H": 1}}, "neighbours_Å": "H 1.54, C 2.05, C 2.08, Si 2.25", "guest's_Bader_charge_e": -0.21, "cell's_moment_μB": 1.0, "guest's_Hirshfeld_moment_μB": 0.51, "highest_filled_level": {"over_the_film's_valence_edge_eV": 2.58, "share_on_the_guest": 0.34}, "lowest_empty_level": {"over_the_film's_valence_edge_eV": 3.7, "share_on_the_guest": 0.39}, "film's_strain_energy_eV": 8.65, "atoms_within_3.6_Å_of_the_guest_xyz": "H 1.06 -0.95 -0.59; C -1.80 0.17 -0.97; C 0.82 0.10 1.91; Si 1.13 1.83 -0.66; H -2.32 0.96 -0.41; H 0.22 0.81 2.48; H -1.68 0.51 -2.00; H -2.38 -0.76 -0.93; H 0.81 -0.87 2.42; O 2.29 2.02 0.49; Si 2.48 0.87 1.65; O 0.12 3.11 -0.62; O 1.83 1.79 -2.12"}, "highest_top": {"distance_from_the_lowest_site_Å": 7.1, "film's_bonds_changed_since_then": {"broken": {"C–H": 2}, "made": {"Si–C": 1, "C–H": 1}}, "neighbours_Å": "H 1.53, H 1.58, C 2.12", "guest's_Bader_charge_e": 0.49, "cell's_moment_μB": 1.0, "guest's_Hirshfeld_moment_μB": 0.85, "highest_filled_level": {"over_the_film's_valence_edge_eV": 1.57, "share_on_the_guest": 0.67}, "lowest_empty_level": {"over_the_film's_valence_edge_eV": 2.87, "share_on_the_guest": 0.67}, "film's_strain_energy_eV": 8.36, "atoms_within_3.6_Å_of_the_guest_xyz": "H -1.08 1.06 -0.20; H -0.64 -0.88 -1.14; C 1.56 1.42 0.18; C -1.66 -1.51 0.14; H -0.41 -0.13 2.34; H -1.57 -1.56 1.24; H 2.46 0.81 -0.04; H 1.42 2.09 -0.68; H -2.59 -0.99 -0.09; C -0.45 0.40 3.30; H -0.53 1.67 -2.93; H -0.92 1.37 3.12"}, "hops": [{"top_eV": 1.44, "top_is": "the highest point of a pull or a band, as no saddle converged", "neighbours_at_the_top_Å": "H 1.53, C 2.00", "next_site_eV": 0.61, "neighbours_there_Å": "H 1.55, C 2.04, O 2.38, O 2.41", "guest_moves_Å": 4.8, "film's_largest_move_Å": 4.9, "lesser_sites_passed": 1}, {"top_eV": 0.99, "neighbours_at_the_top_Å": "H 1.54, C 2.00", "next_site_eV": 0.56, "neighbours_there_Å": "H 1.55, H 1.90, C 2.04, O 2.48", "guest_moves_Å": 2.8, "film's_largest_move_Å": 2.6, "lesser_sites_passed": 1}, {"top_eV": 0.98, "neighbours_at_the_top_Å": "H 1.54, H 1.59, C 2.11, O 2.50", "next_site_eV": 0.63, "neighbours_there_Å": "H 1.52, H 1.54, C 2.10, C 2.13, O 2.48", "guest_moves_Å": 0.6, "film's_largest_move_Å": 1.5}, {"top_eV": 1.03, "neighbours_at_the_top_Å": "H 1.55, H 1.58, C 2.08, O 2.49", "next_site_eV": 0.52, "neighbours_there_Å": "H 1.54, H 1.54, C 2.08, C 2.12, O 2.63", "guest_moves_Å": 0.1, "film's_largest_move_Å": 3.1, "lesser_sites_passed": 3}, {"top_eV": 1.22, "neighbours_at_the_top_Å": "H 1.53, H 1.59, C 2.09", "next_site_eV": 0.69, "neighbours_there_Å": "H 1.53, C 1.99, O 2.31", "guest_moves_Å": 4.3, "film's_largest_move_Å": 5.8, "lesser_sites_passed": 5}, {"top_eV": 1.77, "neighbours_at_the_top_Å": "H 1.53, H 1.58, C 2.12", "next_site_eV": 0.9, "neighbours_there_Å": "H 1.54, C 2.04, O 2.40, O 2.55, O 2.58", "guest_moves_Å": 8.7, "film's_largest_move_Å": 4.1, "lesser_sites_passed": 8}], "film's_bonds_changed_at_the_end": {"broken": {"C–H": 1}, "made": {"Si–C": 1, "C–H": 1}}, "lasting_change_in_the_film_eV": -1.33}}, "cell 3": {"search": "14 paths that a learned potential proposed, 419 pulls (114 of them drawing together atoms of the film that had lost a bond) and 24 bands met 381 sites and 65 converged saddles, in 28,310 force calls, of which the last 4,402 gained little or nothing.", "barrier_eV": {"r²SCAN": 2.78, "r²SCAN+rVV10": 2.81, "PBEsol": 2.5, "HSE06": 2.81, "DD-PBE0": 3.04}, "r²SCAN": {"lowest_site": {"film's_bonds_changed": {"broken": {"Si–C": 1}}, "neighbours_Å": "C 2.01, Si 2.22, O 2.35", "guest's_Bader_charge_e": -0.41, "cell's_moment_μB": 1.0, "guest's_Hirshfeld_moment_μB": 0.91, "highest_filled_level": {"over_the_film's_valence_edge_eV": 2.69, "share_on_the_guest": 0.83}, "lowest_empty_level": {"over_the_film's_valence_edge_eV": 4.04, "share_on_the_guest": 0.81}, "film's_strain_energy_eV": 4.06, "atoms_within_3.6_Å_of_the_guest_xyz": "C -1.72 0.95 -0.40; Si -0.84 -0.66 1.95; O 2.11 -1.03 -0.02; H -1.68 1.93 0.10; H -1.76 1.12 -1.49; H -2.66 0.47 -0.10; O 0.57 -2.74 -1.20; Si 1.71 -2.62 -0.06; O -1.43 0.59 2.83; O -2.04 -1.79 1.76; O 0.19 -1.42 3.01; H 1.27 2.19 2.18; O 3.16 1.38 -0.22; Si 3.46 -0.12 0.33; H -0.36 2.84 2.08"}, "highest_top": {"distance_from_the_lowest_site_Å": 3.6, "film's_bonds_changed_since_then": "none", "neighbours_Å": "C 2.02, H 2.12, Si 2.24", "guest's_Bader_charge_e": -0.35, "cell's_moment_μB": 1.0, "guest's_Hirshfeld_moment_μB": 0.88, "highest_filled_level": {"over_the_film's_valence_edge_eV": 2.67, "share_on_the_guest": 0.81}, "lowest_empty_level": {"over_the_film's_valence_edge_eV": 4.22, "share_on_the_guest": 0.74}, "film's_strain_energy_eV": 5.69, "atoms_within_3.6_Å_of_the_guest_xyz": "C 1.10 0.53 -1.61; H -1.70 0.21 1.26; Si 1.80 -0.70 1.13; H 0.34 0.75 -2.37; H 1.70 1.43 -1.44; H 1.74 -0.25 -2.01; O 1.41 -2.24 0.45; H -0.93 2.46 -0.52; C -2.18 -0.63 1.81; H -2.18 -1.54 1.21; O 2.16 0.76 1.89; H -2.70 -0.24 -1.40; H -1.59 -0.81 2.72; O -0.19 -2.87 -1.59; H -2.03 2.47 0.88; C -1.93 2.74 -0.18; H -2.66 2.18 -0.75; Si 0.80 -3.42 -0.43"}, "hops": [{"top_eV": 2.78, "neighbours_at_the_top_Å": "C 2.02, H 2.12, Si 2.24", "next_site_eV": 1.18, "neighbours_there_Å": "H 1.53, C 2.03, C 2.09, Si 2.32, O 2.46", "guest_moves_Å": 5.2, "film's_largest_move_Å": 3.7, "lesser_sites_passed": 4}, {"top_eV": 2.49, "neighbours_at_the_top_Å": "H 1.54, C 2.02, Si 2.40, C 2.50", "next_site_eV": 0.87, "neighbours_there_Å": "H 1.55, C 2.05, O 2.35, O 2.43", "guest_moves_Å": 3.3, "film's_largest_move_Å": 3.6, "lesser_sites_passed": 5}, {"top_eV": 1.54, "neighbours_at_the_top_Å": "H 1.53, C 2.04, O 2.42", "next_site_eV": 0.99, "neighbours_there_Å": "H 1.54, C 2.05, H 2.29, O 2.40, O 2.64", "guest_moves_Å": 1.4, "film's_largest_move_Å": 3.8, "lesser_sites_passed": 1}, {"top_eV": 2.43, "neighbours_at_the_top_Å": "H 1.73, H 2.05, O 2.13, H 2.23", "next_site_eV": 0.7, "neighbours_there_Å": "H 1.55, H 1.87, C 2.05, O 2.42", "guest_moves_Å": 4.3, "film's_largest_move_Å": 4.2, "lesser_sites_passed": 2}, {"top_eV": 2.54, "top_is": "the highest point of a pull or a band, as no saddle converged", "neighbours_at_the_top_Å": "H 1.52, H 1.58, C 1.98, O 2.46", "next_site_eV": 0.74, "neighbours_there_Å": "H 1.51, H 1.54, C 2.11, C 2.11, O 2.51", "guest_moves_Å": 0.5, "film's_largest_move_Å": 2.2}, {"top_eV": 2.52, "neighbours_at_the_top_Å": "H 1.79, H 1.87, O 2.16, H 2.19, Si 2.58", "next_site_eV": 0.91, "neighbours_there_Å": "H 1.53, C 1.98, O 2.25", "guest_moves_Å": 4.3, "film's_largest_move_Å": 3.3, "lesser_sites_passed": 3}], "film's_bonds_changed_at_the_end": {"broken": {"C–H": 1}, "made": {"Si–C": 1}}, "lasting_change_in_the_film_eV": 0.0}}}, "doubts": ["Some of these results are doubtful; see the notes after them."], "notes_on_the_results": {"doubts": ["In the single step over the highest top in cell 1, one of the film's atoms moves 3.6 Å, and the guest only 0.0 Å. That may be what frees the guest, or a lower chain may avoid it."]}, "run_times": ["further relaxations at one charge, in r²SCAN at the searches' cutoff, in our DFT code, 3 runs (126 atoms): 194 to 242 s each on one H100.", "a stretch of the search for hops, in r²SCAN at the searches' cutoff, in our DFT code, 9 runs (126 atoms): 798 to 4,226 s each on one H100.", "searches for saddles and their ends with a learned potential, and not DFT, 6 runs (126 atoms): 857 to 976 s each on one shared H100.", "saddles from proposed paths, in r²SCAN at the searches' cutoff, in our DFT code, 3 runs (126 atoms): 321 to 853 s each on one H100.", "bands that could complete a lower chain, in r²SCAN at the searches' cutoff, in our DFT code, 2 runs (126 atoms): 124 to 158 s each on one H100.", "single points in r²SCAN, with the search for lower states, in our DFT code, 11 runs (125 to 126 atoms): 48 to 594 s each on 8 vCPUs (AMD EPYC 9755).", "single points in r²SCAN, then r²SCAN+rVV10, then PBEsol, with the search for lower states, in our DFT code, 6 runs (126 atoms): 178 to 255 s each on 8 vCPUs (AMD EPYC 9755).", "single points in HSE06, then DD-PBE0, with the search for lower states, in our DFT code, 6 runs (126 atoms): 26 to 42 s each on one H100.", "relaxations of the film with the guest taken out, in r²SCAN at the searches' cutoff, in our DFT code, 3 runs (125 atoms): 301 to 405 s each on 4 vCPUs (AMD EPYC 9755)."]}